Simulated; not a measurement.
{"formula": "C14H8Cl2O2", "space_group": "P2/c", "property": "relaxed structure and formation energy", "method": {"name": "r²SCAN+rVV10", "program": "dft", "known_error": "On molecular and organic crystals with hydrogen in our tests, none with a Hubbard U, it put 14 formation energies 0.1 eV per atom below their measured enthalpies, and made volumes 5% too small, on average. Its competing phases and elements may have used any of our builds. Put on one zero, their energies agreed within 0.13 meV per atom in nine of ten, but about one magnetic run in fifty ended in another state."}, "notes": ["The hull is built from a list of measured and predicted phases of these elements, in the same method. Most of those were relaxed by a learned potential and then loosely by DFT, which in a few left the potential's cell as it was.", "The formation energy leaves out zero-point energy, which matters with so much hydrogen.", "The cohesive energy is relative to free atoms, and not to free molecules.", "An organic compound can lie far above the hull and still keep, since its bonds change only over high barriers.", "The groups are judged by their atoms' distances, and leave out bonds to metals.", "A label such as C1 counts that element's sites, in the structure's order.", "The formation energy is relative to graphite, H₂ molecules, O₂ molecules and Cl₂ molecules.", "Our list of phases has no other structure of this formula, so none was compared.", "In a crystal of molecules, the gap in r²SCAN+rVV10 was typically 35 to 45% narrower than by G₀W₀ in our tests."], "structure": {"cell": {"a": 5.894, "b": 3.744, "c": 25.95, "beta": 101.97}, "sites": [["C", "4g", 0.0141, 0.1114, 0.4164], ["C", "4g", 0.0233, 0.0536, 0.1778], ["C", "4g", 0.0745, 0.0769, 0.7781], ["C", "4g", 0.1038, -0.0046, 0.8737], ["C", "4g", 0.2052, 0.2676, 0.0929], ["C", "4g", 0.2405, 0.2191, 0.1858], ["C", "4g", 0.333, 0.3255, 0.1434], ["H", "4g", 0.1103, 0.0725, 0.4563], ["H", "4g", 0.2728, 0.1214, 0.8799], ["H", "4g", 0.3377, 0.2674, 0.2253], ["H", "4g", 0.5006, 0.455, 0.15], ["O", "4g", 0.2621, 0.2282, 0.784], ["Cl", "4g", 0.3217, 0.3991, 0.0397]], "relaxed_in": "r²SCAN+rVV10", "before_relaxation": {"source": "a measured one from the Crystallography Open Database", "space_group": "P2/c", "cell": {"a": 6.029, "b": 3.869, "c": 25.822, "beta": 101.49}, "sites": [["C", "4g", 0.0065, 0.107, 0.4166], ["C", "4g", 0.0277, 0.0328, 0.1776], ["C", "4g", 0.0712, 0.1035, 0.7784], ["C", "4g", 0.0954, 0.0066, 0.8741], ["C", "4g", 0.2066, 0.2593, 0.0932], ["C", "4g", 0.2385, 0.1942, 0.1861], ["C", "4g", 0.3296, 0.3087, 0.1438], ["H", "4g", 0.0895, 0.0813, 0.4517], ["H", "4g", 0.2407, 0.1118, 0.8801], ["H", "4g", 0.3207, 0.2261, 0.2212], ["H", "4g", 0.4734, 0.4186, 0.1496], ["O", "4g", 0.2546, 0.2474, 0.785], ["Cl", "4g", 0.3216, 0.3982, 0.0402]]}}, "values": {"formation_energy_eV_per_atom": -0.128, "energy_above_hull_meV_per_atom": 269, "cohesive_energy_eV_per_atom": 5.32, "band_gap_eV": 2.34, "gap_is_direct": true, "least_direct_gap_eV": 2.34, "density_g_per_cm3": 1.65, "volume_Å3_per_atom": 10.77, "magnetic_order": "none", "covalent_groups_of_non_metals_per_formula_unit": {"C14H8Cl2O2": 1}, "dimensions_of_bonding": 0, "is_polar": false, "nearest_neighbours_Å": {"C–H": 1.08, "C–O": 1.22, "C–C": 1.38, "C–Cl": 1.73}, "neighbours": {"C1, C4, C6 and C7": "1 H at 1.08 Å and 2 C at 1.38 to 1.40 Å (C–C–C 119 to 121°)", "C2": "3 C (2 at 1.40 and 1 at 1.47 Å)", "C3": "1 O at 1.22 Å and 2 C at 1.47 and 1.54 Å", "C5": "2 C at 1.39 Å (122° apart) and 1 Cl at 1.73 Å", "H1, H2, H3 and H4": "1 C at 1.08 Å", "O": "1 C at 1.22 Å", "Cl": "1 C at 1.73 Å"}, "lowest_mixture_of_other_formulas": [{"formula": "C", "share_of_atoms": 0.519}, {"formula": "(H3O)Cl", "space_group": "R3m", "share_of_atoms": 0.385, "formation_energy_eV_per_atom": -0.969, "structure_is_from": "the Materials Project"}, {"formula": "CH4", "space_group": "I-43m", "share_of_atoms": 0.096, "formation_energy_eV_per_atom": -0.258, "structure_is_from": "the Materials Project"}], "energy_above_that_mixture_meV_per_atom": 269}, "measured": ["Measured at 153 K: a = 6.029 Å, b = 3.869 Å, c = 25.822 Å and β = 101.49° (Felsmann et al., Crystal Growth & Design, 2011; COD 4500394). The relaxed volume is 5.1% smaller. In the measured cell, the relaxed fractional coordinates put every atom but H within 0.11 Å of its measured place, and every H within 0.22 Å. A measured place of H is often rough, above all where it was found with X-rays, which hardly see H and put it too near the atom that it is bonded to."], "notes_on_the_results": {"notes": ["DFT reaches this structure both by itself and after a learned potential has taken the relaxation's first steps. No distortion of lower symmetry was looked for, except any that an order of spins or orbitals brings, so the crystal may be unstable against one.", "Its volume ends 5% smaller than in the measured structure from which it began. The calculation leaves out thermal and zero-point expansion.", "The strongest bonds, judged by their lengths, form separate C₁₄H₈O₂Cl₂ groups, and the shortest contact between those is H–H at 2.07 Å. Between atoms other than H it is C–O at 3.19 Å.", "No moments survive from a start with parallel spins.", "The band gap is direct, at the zone-boundary point k = (0.5, 0, 0). Here k is in the reciprocal axes of the conventional cell."]}, "run_times": {"relaxation_and_ground_state": ["The learned potential PET-MAD, first guess at the structure, which DFT may not use (52 atoms): 21 s on 4 vCPUs (Intel Xeon).", "r²SCAN+rVV10 single point, 2 runs (52 atoms, spin-polarised): 10 s (18 k-points) and 10 s (20 k-points) on 16 vCPUs (AMD EPYC).", "r²SCAN+rVV10 relaxation, 5 runs (52 atoms): from 9 s (20 k-points, 2 steps) to 23 s (18 k-points, 11 steps) on 16 vCPUs (AMD EPYC), summing to 74 s.", "r²SCAN+rVV10 single point with band energies, 2 runs (52 atoms, 20 k-points): 8 s (bands at 11 k-points) and 19 s (bands at 52 k-points) on 16 vCPUs (AMD EPYC).", "Together these used 34 vCPU-minutes."]}}